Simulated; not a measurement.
{"formula": "LiTlAg2Br6", "space_group": "R3", "property": "effective masses", "method": {"name": "r²SCAN+rVV10 without spin–orbit coupling or phonons, as the bare bands' conductivity masses, averaged over each edge's carriers at 300 K", "program": "The DFT code and BoltzTraP2 26.3.1"}, "notes": ["A carrier's mass is the harmonic mean over directions.", "The distance to the next band is the least at one k-point, among the states within 0.1 eV of the edge.", "Spin–orbit coupling splits a degenerate valence top, and can make the holes' density-of-states mass lighter.", "The remaining notes are on the crystal's structure and ground state.", "r²SCAN+rVV10 puts Cu's and Ag's filled d levels too high, so such a compound's gap is typically 1 to 2 eV too narrow, and can close."], "caution": "Some of these results are doubtful; see the notes after them.", "values": {"electron_mass_mₑ": 0.43, "electron_masses_by_direction_mₑ": {"in the ab plane": 0.42, "along c": 0.46}, "electron_density_of_states_mass_mₑ": 0.39, "effective_density_of_conduction_states_at_300_K_per_cm3": 6.1e+18, "conduction_bottom_at": "Γ", "distance_to_the_next_conduction_band_eV": 2.83, "hole_mass_mₑ": 2.4, "hole_masses_by_direction_mₑ": {"in the ab plane": 2.4, "along c": 2.3}, "hole_density_of_states_mass_mₑ": 5.3, "effective_density_of_valence_states_at_300_K_per_cm3": 3.1e+20, "valence_top_at": "Γ", "distance_to_the_next_valence_band_eV": 0.0}, "structure": {"cell": {"a": 7.029, "c": 18.792}, "sites": [["Li", "3a", 0, 0, 0], ["Tl", "3a", 0, 0, 0.4898], ["Ag", "3a", 0, 0, 0.2893], ["Ag", "3a", 0, 0, 0.7947], ["Br", "9b", 0.0259, 0.6803, 0.0644], ["Br", "9b", 0.0327, 0.3464, 0.5678]], "relaxed_in": "r²SCAN+rVV10", "starting_structure": "a calculated one from the Alexandria database"}, "ground_state": {"method": "r²SCAN+rVV10", "program": "dft", "energy_above_hull_meV_per_atom": 24, "magnetic_order": "none"}, "notes_on_the_results": {"notes": ["Two bands meet at the valence top, to within 5 meV.", "The gap of these bands, 0.65 eV, is well under HSE06's with spin–orbit coupling, 1.38, so their edges may be other states than the real ones, or have other shapes."], "on_the_method": {"known_error": "These bands' gap is far from HSE06's, which our tests don't cover, and a light band's mass can then be off by a factor of two or more."}}, "run_times": {"this_property": ["r²SCAN+rVV10 single point with band energies, 5 runs (10 atoms, 98 k-points): from 10 s (bands at 40 k-points) to 34 s (bands at 320 k-points) on 16 vCPUs, summing to 92 s.", "r²SCAN+rVV10 single point with band energies, 2 runs (10 atoms, 98 k-points): 11 s (bands at 1 k-point) and 18 s (bands at 8 k-points) on 4 vCPUs (Intel Xeon).", "BoltzTraP2, band interpolation and Boltzmann transport (10 atoms, 5 bands, 563 irreducible k-points): 19 s on 4 vCPUs (AMD EPYC).", "Together these used 28 vCPU-minutes."]}}